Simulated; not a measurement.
{"formula": "Tl2HgUS4", "space_group": "P2/m", "property": "refractive index and optical absorption", "method": {"name": "r²SCAN+rVV10 by independent particles, moved to HSE06's gap, without excitons, local fields, phonons or spin–orbit coupling", "program": "dft", "known_error": "In our tests on 54 crystals with direct gaps over 1.2 eV, it missed the refractive index measured below the gap by 3% on average, while Abbe numbers were about a quarter too high, and absorption near the edge was often only half the measured."}, "notes": ["The onsets share the error of HSE06's gap. In our three tests on gaps that end in an empty f level, HSE06 without spin–orbit coupling lay 0 to 1.1 eV above the measured optical gap.", "Coordinates of k are in the reciprocal axes of the conventional cell.", "The remaining notes are on the crystal's structure and ground state.", "The ground state's two gaps alone don't show whether spin–orbit coupling has inverted the bands.", "Without spin–orbit coupling, a narrow gap in r²SCAN+rVV10 of a compound of Sb, Te, Hg or Tl can be too wide as well as too narrow.", "With spin–orbit coupling a gap in r²SCAN+rVV10 is usually too narrow, unless the bands are inverted, so it needn't be nearer the real one than the gap without."], "caution": "Some of these results are doubtful; see the notes after them.", "structure": {"cell": {"a": 7.632, "b": 3.99, "c": 7.719, "beta": 89.47}, "sites": [["Tl", "1a", 0, 0, 0], ["Tl", "1h", 0.5, 0.5, 0.5], ["Hg", "1c", 0, 0, 0.5], ["U", "1e", 0.5, 0.5, 0], ["S", "2m", 0.3677, 0, 0.8187], ["S", "2n", 0.2423, 0.5, 0.1861]], "relaxed_in": "r²SCAN+rVV10", "starting_structure": "a calculated one from the Alexandria database"}, "values": {"refractive_index_at_long_wavelengths": 2.87, "electronic_permittivity": 8.24, "refractive_index_at_589_nm": 3.29, "refractive_index_at_589_nm_by_polarisation": {"at 24° from c": 2.87, "at 24° from a": 3.47, "along b": 3.49}, "birefringence_at_long_wavelengths": 0.186, "birefringence_at_589_nm": 0.622, "abbe_number": null, "onset_of_direct_absorption_at_1_per_μm_eV": 1.41, "onset_above_band_gap_eV": 0.16, "onset_of_direct_absorption_at_10_per_μm_eV": 1.98, "direct_absorption_at_589_nm_per_μm": 10, "efficiency_of_an_ideal_solar_cell_0.5_μm_thick_by_direct_absorption_percent": 29.3}, "ground_state": {"method": "r²SCAN+rVV10", "program": "dft", "energy_above_hull_meV_per_atom": 187, "magnetic_order": "none"}, "notes_on_the_results": {"notes": ["Every transition is moved up by 0.62 eV, which makes the least direct gap 1.25 eV, as in HSE06. That is also its band gap.", "The transition across r²SCAN+rVV10's least direct gap, at the zone-boundary point k = (0.5, 0.5, 0), is weak: its Kane energy 2|p|²/m is 0.02 eV, as a mean over polarisations. The first transition at that point whose mean Kane energy is 1 eV or more lies 2.15 eV higher.", "Some polarisation reaches 1 per μm at 1.35 eV, and at 1.52 eV all of them do, a spread of 0.17 eV. The first polarisation lies at 9° from c and the last at 36° from a, 64° apart.", "Up to 8 eV, the mean ε₂, smoothed by 0.1 eV, has peaks of 6.1 at 2.9 eV, 6.4 at 3.6 eV and 10 at 5.2 eV.", "Light of 589 nm lies above the direct gap, so the index there is the real part of a complex one, which we haven't tested and which can change fast with the wavelength. The mean index doesn't rise from 656 nm to 486, where it is 3.27 and 3.08, so it has no Abbe number.", "Sunlight (AM1.5G) offers 37.7 mA/cm² above the band gap of 1.25 eV, of which a film 500 nm thick on a mirror, with no reflection at its front, absorbs 33.6. With only the radiative loss of a perfect absorber with that gap, a film's efficiency would be 29.3%.", "With an empty 5f shell, the real absorption can begin far under HSE06's gap. UO₃'s begins about 1 eV under it (Wei et al., Chem. Sci. 16, 6744, 2025), and uranyl salts absorb from 2.5 eV (Skrodzki et al., Sci. Rep. 8, 11629, 2018), though our HSE06 gives UO₂F₂ a gap of 5.0 eV. If p, d or f levels of Tl, Hg and uranium form a band edge, spin–orbit coupling mixes them, which can brighten a weak or forbidden transition, though not one that parity forbids, and can shrink the spread between polarisations. r²SCAN+rVV10 misplaces the f levels of uranium, so the transitions from or to them are unreliable.", "Spin–orbit coupling, which is left out, narrows the least direct gap by 0.26 eV, and may move the onsets by as much."]}, "run_times": {"this_property": ["HSE06 single point with band energies (8 atoms, 72 k-points, bands at 6 k-points): 4.6 min on 16 vCPUs (Intel Xeon).", "r²SCAN+rVV10 single point with independent-particle optics (8 atoms, 150 k-points, 75-point k-mesh for the optics, 96 bands, k·p interpolation between the k-points): 81 s on 4 vCPUs (Intel Xeon).", "r²SCAN+rVV10 single point with independent-particle optics (8 atoms, 150 k-points, 1 k-point for the optics, 26 empty bands): 67 s on 4 vCPUs (Intel Xeon).", "Together these used 84 vCPU-minutes."]}}